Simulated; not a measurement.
{"formula": "K2NaIrF6", "space_group": "I4/m", "property": "orbital make-up of the electronic states", "method": {"name": "r²SCAN, with Löwdin's projections of the states", "program": "our DFT code", "known_error": "In our tests on 61 crystals, our DFT code and VASP agreed within 0.05 eV on a centre and 1 point on a share nine times in ten, but another choice of orbitals often changes a share by 10 to 60% of itself, and typically moves a centre by 0.1 eV, or by 0.3 for an early metal's d and 0.7 for a metal's p."}, "notes": ["Our DFT code projects the states on free atoms' orbitals, made orthogonal by Löwdin's method, and our own script averages over energy, so counts and shares are approximate.", "A shell's centre is the mean energy of the middle 80% of its filled states, over all its element's atoms, and its marks are the means around their 10% and 90% points. Its count includes its share of the bonds, so a formally empty shell has one too.", "What a shell has below the lowest energy that is counted, as in the 2s bands of N, O and F, is left out, so its count can be short.", "Energies are from the valence-band top, and states are counted down to −12 eV, or −17 for K 3p. A shell may have gaps between its marks, so its centre is a mean and needn't be a level. Weight in a distant band can pull a mark far out, and the centre too.", "The shares of the highest filled and the lowest empty state are means over any states that are degenerate with them. Those within 0.3 eV can differ, since a flatter band nearby can outweigh that state.", "The rest of the states lies in shells that aren't named, such as most elements' outer s, or in no orbital, as between the atoms. Most metals' empty p shells aren't projected on, so their neighbours' counts and shares take in part of that weight.", "These states are calculated without spin–orbit coupling, which would split Ir 5d.", "The remaining notes are on the crystal's structure and ground state.", "In our tests on compounds of Rh, Ir, Pd, Pt or Au with oxygen or a halogen, the gap in r²SCAN was typically 30 to 50% narrower than HSE06's, which may itself be too wide.", "With spin–orbit coupling a gap in r²SCAN is usually too narrow, so it needn't be nearer the real one than the gap without."], "structure": {"cell": {"a": 5.887, "c": 8.456}, "sites": [["K", "4d", 0, 0.5, 0.25], ["Na", "2a", 0, 0, 0], ["Ir", "2b", 0, 0, 0.5], ["F", "4e", 0, 0, 0.2619], ["F", "8h", 0.2222, 0.3012, 0]], "relaxed_in": "r²SCAN", "starting_structure": "a calculated one from the Open Quantum Materials Database"}, "values": {"filled_shells": {"K 3p": {"electrons_per_atom": 6.0, "centre_eV": -12.95, "lower_mark_eV": -13.0, "upper_mark_eV": -12.9}, "Ir 5d": {"electrons_per_atom": 7.0, "centre_eV": -1.84, "lower_mark_eV": -6.5, "upper_mark_eV": 0.0}, "F 2p": {"electrons_per_atom": 5.7, "centre_eV": -4.91, "lower_mark_eV": -6.5, "upper_mark_eV": -3.6}}, "shares_within_0.3_eV_of_the_valence_band_top_percent": {"Ir 5d": 77, "F 2p": 22, "the rest": 1}, "shares_within_0.3_eV_of_the_conduction_band_bottom_percent": {"Ir 5d": 68, "F 2p": 23, "the rest": 9}, "shares_of_the_highest_filled_state_percent": {"Ir 5d": 75, "F 2p": 24}, "shares_of_the_lowest_empty_state_percent": {"Ir 5d": 68, "F 2p": 19, "the rest": 12}}, "ground_state": {"method": "r²SCAN", "program": "our DFT code", "energy_above_hull_meV_per_atom": 0, "magnetic_order": "none"}, "notes_on_the_results": {"notes": ["The highest energy at which K 3p holds most of the states is −12.84 eV, and the next band begins 5.70 eV above that."]}, "run_times": {"this_property": ["Our DFT code, r²SCAN single point with density of states (10 atoms, 6×6×6 k-mesh, 13×13×13 k-mesh for the density of states): 29 s on 16 vCPUs (Intel Xeon)."]}}